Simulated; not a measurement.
{"formula": "CaPdAl", "space_group": "P-62m", "property": "orbital make-up of the electronic states", "method": {"name": "r²SCAN, with Löwdin's projections of the states", "program": "our DFT code", "known_error": "In our tests on 61 crystals, our DFT code and VASP agreed within 0.05 eV on a centre and 1 point on a share nine times in ten, but another choice of orbitals often changes a share by 10 to 60% of itself, and typically moves a centre by 0.1 eV, or by 0.3 for an early metal's d and 0.7 for a metal's p."}, "notes": ["Our DFT code projects the states on free atoms' orbitals, made orthogonal by Löwdin's method, and our own script averages over energy, so counts and shares are approximate.", "A shell's centre is the mean energy of the middle 80% of its filled states, over all its element's atoms, and its marks are the means around their 10% and 90% points. Its count includes its share of the bonds, so a formally empty shell has one too.", "Energies are from the Fermi level, and states are counted down to −12 eV, or −17 for Al 3p. A shell may have gaps between its marks, so its centre is a mean and needn't be a level. Weight in a distant band can pull a mark far out, and the centre too.", "Densities of states are of both spins, and are converged to about 5%, except beside narrow peaks and in dips. Those at the Fermi level are averaged over about 0.1 eV, so beside a steep edge they take in its tail.", "The rest of the states lies in shells that aren't named, such as most elements' outer s, or in no orbital, as between the atoms. Most metals' empty p shells aren't projected on, so their neighbours' counts and shares take in part of that weight.", "The empty d shell of Ca is projected on for the shares, and not for the counts.", "The d shell of Ca is wide enough to take in part of the neighbours' states, so its weight at the Fermi level can be too high."], "values": {"filled_shells": {"Pd 4d": {"electrons_per_atom": 9.5, "centre_eV": -3.43, "lower_mark_eV": -4.3, "upper_mark_eV": -2.6}, "Al 3p": {"electrons_per_atom": 2.5, "centre_eV": -2.59, "lower_mark_eV": -5.5, "upper_mark_eV": -0.3}}, "states_at_the_fermi_level_per_eV_per_atom": 0.48, "mean_states_per_eV_per_atom_in_ranges_from_the_fermi_level": {"−1.5 to 0 eV": 0.39, "−0.3 to 0 eV": 0.43, "0 to 0.3 eV": 0.54, "0 to 1.5 eV": 0.54}, "shares_at_the_fermi_level_percent": {"Al 3p": 44, "Ca 3d": 24, "Pd 4d": 14, "the rest": 18}, "states_at_the_fermi_level_per_eV_per_atom_of_its_element": {"Ca 3d": 0.35, "Pd 4d": 0.2, "Al 3p": 0.63}}, "structure": {"cell": {"a": 6.94, "c": 4.341}, "sites": [["Ca", "3f", 0.418, 0, 0], ["Pd", "1a", 0, 0, 0], ["Pd", "2d", "1/3", "2/3", 0.5], ["Al", "3g", 0.7672, 0, 0.5]], "relaxed_in": "r²SCAN", "starting_structure": "a calculated one from the Open Quantum Materials Database"}, "ground_state": {"method": "r²SCAN", "program": "our DFT code", "energy_above_hull_meV_per_atom": 52, "magnetic_order": "none"}, "notes_on_the_results": {"notes": ["Within 1.5 eV of the Fermi level the density of states, per eV and atom and averaged over about 0.1 eV, is highest (0.63) at +0.70 eV. Within 1.5 eV of the Fermi level it is lowest (0.29) at −1.10 eV.", "The remaining notes are on the crystal's structure and ground state.", "The crystal lies 52 meV per atom above another structure of this formula, one from the Materials Project in space group Pbcm."]}, "run_times": {"this_property": ["Our DFT code, r²SCAN single point with density of states, 2 runs (9 atoms, 288 k-points, 1,815-point k-mesh for the density of states): 13 to 24 s each on 16 vCPUs (Intel Xeon).", "Of these, the runs added for the analysis of the shells (methods run: r²SCAN) used 3.5 vCPU-minutes.", "Of these, the runs added for the analysis of the Fermi level (methods run: r²SCAN) used 6.4 vCPU-minutes.", "A calculation may also rest on runs that weren't added for it."]}}